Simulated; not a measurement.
{"formula": "ScV2Ru3", "space_group": "P4/mmm", "property": "Bader charges", "method": {"name": "r²SCAN, with Bader's analysis of the density", "program": "our DFT code", "known_error": "In our tests on over 100 crystals, our DFT code's and VASP's mean charges of an element differed by 0.01 e in the median, and by about 0.3 e at most, in perchlorates, where our DFT code's match a calculation with all the electrons."}, "notes": ["Sites are numbered by element in the order of the structure's list, and are given only where an element's atoms differ by 0.05 e or more.", "A Bader charge is not an oxidation state: in a salt it's usually smaller, and in an alloy it also counts how the atoms share the space.", "Our own script averages the atoms' charges, and gives any maximum of the density on a bond between two like atoms of a non-metal or metalloid to those atoms.", "Electrons between the atoms, as in an electride, count as an atom's unless the density has a maximum there."], "caution": "The crystal's structure or ground state is in some doubt; see the notes after the results.", "values": {"mean_charges_e": {"Sc": 1.49, "V": 1.13, "Ru": -1.25}, "charges_of_unlike_sites_e": {"Ru1": -1.08, "Ru2": -1.33}, "mean_basin_volumes_Å3": {"Sc": 9.7, "V": 9.4, "Ru": 19.1}}, "structure": {"cell": {"a": 3.035, "c": 9.318}, "sites": [["Sc", "1a", 0, 0, 0], ["V", "2g", 0, 0, 0.3377], ["Ru", "1d", 0.5, 0.5, 0.5], ["Ru", "2h", 0.5, 0.5, 0.1875]], "relaxed_in": "r²SCAN", "starting_structure": "a calculated one from the Alexandria database"}, "ground_state": {"method": "r²SCAN", "program": "our DFT code", "energy_above_hull_meV_per_atom": 15, "magnetic_order": "ferromagnetic", "kind_of_order_is_decided_in_this_method": false}, "notes_on_the_results": {"notes": ["The remaining notes are on the crystal's structure and ground state.", "The magnetic order is undecided, since the lowest states are too close to rank with confidence. DFT often gives a metal weak moments that the real one lacks, so this one's may not be real."]}, "run_times": {"this_property": ["Our DFT code, r²SCAN single point with Bader charges (6 atoms, 1,024 k-points, spin-polarised): 41 s on 4 vCPUs (AMD EPYC)."]}}